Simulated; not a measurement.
{"formula": "La7GdO12", "space_group": "I2_12_12_1", "property": "lattice thermal conductivity", "of": {"temperature_K": 300}, "method": {"name": "the phonons' Boltzmann equation with three-phonon, four-phonon and isotope scattering but none by spins, and wave-like tunnelling between branches, on forces from r²SCAN", "program": "The DFT code, phono3py 4.13 and FourPhonon 1.3, with our own scripts for the force constants", "known_error": "In our test of r²SCAN near 300 K on 44 crystals that are bonded in three dimensions, it lay typically 13% above single crystals' measured values and 50% above polycrystals', and one in ten was off by a factor of 2. None of those was a metal or a magnet, or held hydrogen."}, "notes": ["La and Gd are ordered here on sites with like surroundings, over which a real sample may mix them at random. The conductivity is the ordered model's. Scattering by disorder is left out, so the disordered alloy's may be several times lower, above all where it mixes unlike masses.", "The conductivity is a mean over directions, for the perfect lattice as it is at 0 K, whether or not that survives to this temperature.", "The force constants were fitted to the forces in 70 randomly displaced supercells, with Born charges found by perturbation theory with PBEsol, on the crystal as relaxed in that.", "The forces are those of the ferromagnetic state that was calculated, at 0 K. Heat that the spins carry is left out, and so is their scattering of phonons. That scattering would lower the lattice's part, above all where the spins are disordered. In our test at 300 K, MnF₂, MnO and MnTe, and NiO and Fe₂O₃ with a U, came out at 0.7 to 1.4 times their measured conductivities, but Cr₂O₃ at 3.4 times.", "The strongest bonds set the cubic forces' share, which says little of a loosely held atom.", "The carriers' medians are weighted by the heat that each mode carries, and that of the free path needn't be the product of the other two. These medians follow whichever modes still carry the heat, so more scattering can raise them.", "Branches are counted from the lowest at each wavevector.", "The phonons' mesh has 250 wavevectors, and a listed mode's share of the heat is that of all its equivalent wavevectors together. The modes nearest Γ also stand for the longer waves that the mesh misses, so their shares, and those of the lowest frequencies, depend on the mesh.", "Tunnelling between branches is in the conductivity, and is left out of the shares of the heat and of the medians.", "The grains' walls are taken to scatter every phonon. The values by axis within one grain have the bulk crystal's tunnelling.", "An element's sites are numbered in the order in which the structure lists them.", "The heat capacity and the diffusivity too are the vibrations' alone.", "Wavevectors q are in the reciprocal axes of the conventional cell.", "The remaining notes are on the crystal's structure and ground state.", "The gap in r²SCAN is typically 20 to 30% too narrow, by our tests.", "r²SCAN can choose the wrong magnetic order, or give one to a crystal that really has none."], "caution": "The crystal's structure or ground state is in some doubt; see the notes after the results.", "structure": {"cell": {"a": 11.294, "b": 11.302, "c": 11.319}, "sites": [["La", "4a", 0.2208, 0, 0.25], ["La", "4a", 0.724, 0, 0.25], ["La", "4b", 0.25, 0.7783, 0], ["La", "4c", 0, 0.25, 0.2186], ["La", "4c", 0, 0.25, 0.7234], ["La", "8d", 0.0011, 0.0038, 0.9975], ["Gd", "4b", 0.25, 0.2811, 0], ["O", "8d", 0.1006, 0.1375, 0.3713], ["O", "8d", 0.108, 0.3556, 0.8741], ["O", "8d", 0.1284, 0.1019, 0.6405], ["O", "8d", 0.129, 0.3973, 0.1356], ["O", "8d", 0.1391, 0.3725, 0.6027], ["O", "8d", 0.1442, 0.1335, 0.0978]], "relaxed_in": "r²SCAN", "starting_structure": "a guess, made by putting other elements into another crystal's structure, and relaxing or resizing it with learned potentials"}, "values": {"conductivity_W_per_m_K": 5.9, "conductivity_by_axis_W_per_m_K": {"a": 6.0, "b": 5.9, "c": 5.8}, "isotopically_pure_conductivity_W_per_m_K": 5.9, "conductivity_in_100_nm_grains_W_per_m_K": 3.3, "conductivity_by_axis_within_one_100_nm_grain_W_per_m_K": {"a": 3.4, "b": 3.3, "c": 3.2}, "frequency_below_which_heat_is_carried_in_100_nm_grains_cm-1": {"50%": 56, "90%": 125}, "percent_of_heat_by_the_lowest_three_branches_in_100_nm_grains": 57, "lattice_thermal_diffusivity_mm2_per_s": 3.0, "isochoric_heat_capacity_MJ_per_m3_K": 1.98, "heat_carriers": {"median_free_path_nm": 98, "median_speed_km_per_s": 2.6, "median_lifetime_ps": 31, "percent_of_heat_capacity_that_carries_half_the_heat": 0.48}, "frequency_below_which_heat_is_carried_cm-1": {"50%": 43, "90%": 98}, "percent_of_heat_by_frequency_cm-1": {"0 to 40": 48, "40 to 60": 23, "60 to 80": 15, "80 to 100": 4, "100 to 120": 4, "120 to 140": 2, "over 140": 4}, "percent_of_heat_by_branch": {"1": 27, "2": 24, "3": 24, "4": 5, "5": 1, "6": 2, "7 to 120": 17}, "modes_that_carry_the_most_heat": [{"branch": 3, "at": "q = (0, 1/5, 0)", "equivalent_wavevectors": 2, "frequency_cm-1": 31, "speed_km_per_s": 5.2, "lifetime_ps": 73, "percent_of_heat": 3.2}, {"branch": 3, "at": "q = (0, 0, 1/5)", "equivalent_wavevectors": 2, "frequency_cm-1": 31, "speed_km_per_s": 5.2, "lifetime_ps": 73, "percent_of_heat": 3.2}, {"branch": 3, "at": "q = (1/5, 0, 0)", "equivalent_wavevectors": 2, "frequency_cm-1": 31, "speed_km_per_s": 5.2, "lifetime_ps": 72, "percent_of_heat": 3.1}, {"branch": 3, "at": "q = (1/5, 1/5, 1/5)", "equivalent_wavevectors": 8, "frequency_cm-1": 56, "speed_km_per_s": 5.2, "lifetime_ps": 20, "percent_of_heat": 2.6}, {"branch": 3, "at": "q = (1/5, 1/5, 0)", "equivalent_wavevectors": 4, "frequency_cm-1": 45, "speed_km_per_s": 5.2, "lifetime_ps": 32, "percent_of_heat": 2.4}, {"branch": 3, "at": "q = (1/5, 0, 1/5)", "equivalent_wavevectors": 4, "frequency_cm-1": 45, "speed_km_per_s": 5.2, "lifetime_ps": 32, "percent_of_heat": 2.4}, {"branch": 3, "at": "q = (0, 1/5, 1/5)", "equivalent_wavevectors": 4, "frequency_cm-1": 45, "speed_km_per_s": 5.2, "lifetime_ps": 31, "percent_of_heat": 2.3}, {"branch": 1, "at": "q = (1/5, 1/5, 1/5)", "equivalent_wavevectors": 8, "frequency_cm-1": 26, "speed_km_per_s": 2.4, "lifetime_ps": 68, "percent_of_heat": 2.0}], "heat_capacity_weighted_anharmonic_linewidth_percent_of_frequency": 2.3, "cubic_forces_at_classical_thermal_displacements_percent_of_harmonic": 15, "four_phonon_percent_of_heat_carrying_phonons_scattering": 3, "tunnelling_percent_of_conductivity": 11}, "ground_state": {"method": "r²SCAN", "program": "dft", "energy_above_hull_meV_per_atom": 8, "magnetic_order": "ferromagnetic", "kind_of_order_is_decided_in_this_method": false}, "notes_on_the_results": {"notes": ["The conductivity would be 3% higher without four-phonon scattering, and unchanged in the relaxation-time approximation.", "Our own correction for the longest sound waves, which phono3py's mesh samples poorly, gives 14% of the conductivity.", "Tunnelling isn't calculated again for the mean values without four-phonon scattering, with one isotope of each element and in grains, but is held at 0.64 W/(m K).", "By the fitted force constants, the lowest optical mode at Γ is 74 cm⁻¹, with 92% of its kinetic energy on La (70% on La6); and the lowest mode of the waves that double the cell, at q = (0, 1/2, 1/2), is 46 cm⁻¹, with 67% of its kinetic energy on La (25% on La6 and 13% on La4), 22% on Gd and 12% on O.", "A separate calculation of its harmonic spectrum, by frozen waves, found no imaginary mode at its own wavevectors.", "The remaining notes are on the crystal's structure and ground state.", "The magnetic order is undecided, since the lowest states are too close to rank with confidence."]}, "run_times": {"this_property": ["Drawing of randomly displaced supercells: 4 s on 4 vCPUs (AMD EPYC).", "r²SCAN single point, 74 runs (spin-polarised): from 49 s (120 atoms, 2 k-points) to 5.4 min (200 atoms, 4 k-points) on 16 vCPUs (AMD EPYC), summing to 3.0 h.", "PBEsol single point (40 atoms, 16 k-points, spin-polarised): 82 s on 4 vCPUs (AMD EPYC).", "PBEsol single point (40 atoms, 72 k-points, spin-polarised): 61 s on 16 vCPUs (AMD EPYC).", "PBEsol relaxation (40 atoms, 16 k-points, spin-polarised, 5 steps): 38 s on 16 vCPUs (AMD EPYC).", "PBEsol single point with band energies, 2 runs (40 atoms, 72 k-points, spin-polarised): 76 s (bands at 8 k-points) and 2.7 min (bands at 40 k-points) on 16 vCPUs (AMD EPYC).", "PBEsol DFPT permittivity and Born charges with their ground state (40 atoms, 16 k-points, 16-point k-mesh for the field's response in a reduced basis, spin-polarised): 11 min on 16 vCPUs (AMD EPYC).", "phono3py and FourPhonon, phonon Boltzmann transport with three-phonon scattering and randomly sampled four-phonon processes, after a fit of force constants to given forces (40 atoms, 250 three-phonon q-points): 22 min on 16 vCPUs (AMD EPYC).", "Together these used 59 vCPU-hours."]}}